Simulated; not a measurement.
{"material": "P4/mmm FePd(101) on P4₂/n Ag₄SiO₄(110)", "family": "metals on semiconductors and insulators", "design": {"substrate": "Ag4SiO4", "film": "FePd", "fit": 1}, "method": "One abrupt interface between two stoichiometric slabs in vacuum, at 0 K, with the film strained to the substrate. Indices are on the axes of each space group's standard setting. Each crystal was relaxed beforehand in r²SCAN+rVV10 in VASP. The learned potential PET-MAD ranked its faces and endings, and with D3 chose the arrangement, and but for magnetic metals and some other magnets set the film's thinning and inner displacements and each slab's far face, which DFT holds as they are. r²SCAN+rVV10 in our DFT code (PAW, 480 eV, dipole correction) relaxed up to 6 Å on each side of the interface, and the same atoms of each slab alone, for up to three pairs of endings. The values are those of the pair with the highest work of separation less the cost of its two cuts, which is the potential's less what the bare slabs gain in DFT. Band edges are those of the unstrained bulk crystals in HSE06, plus any spin–orbit shift from r²SCAN in VASP, lined up by the atoms' potentials in each slab's middle, and followed to the interface along any field there.", "check_against_measurements": {"summary": "The barriers were compared with published measurements on 249 pairs, whatever face was measured and with a pair's two barriers related by its measured gap, and were 0.45 eV off for electrons and 0.53 for holes (root mean square), with the largest misses on wide gaps. Their differences between two substrates under one metal beat predicting none, though for electrons only narrowly without the gaps of over 5 eV, but those between two metals on one substrate didn't: they were 0.44 eV off against 0.38, though 70% of those measured at 0.2 eV or more had the right sign. The works were compared with those of 62 pairs, mostly from liquid drops on ceramics or glass and then raised by 28% (the median by which the solid metals' calculated surface energies exceed their liquids' measured surface tensions), and were 0.76 J/m² too high on average, most of all on nitrides, SiC and diamond, and their differences were worse than predicting none (1.04 against 0.54 J/m²). The dipole is unchecked. Where two metals' barriers were calculated to differ by 0.65 eV or more, the measured difference was typically a third of that, so a ranking of metals is the calculation's, and may not hold in real contacts. The 25 electron barriers that were calculated at 0.6 eV or less, with 1.5 eV or more for holes, were 0.5 eV too low on average. About a fifth of the library was added after this comparison: most of its magnets, ordered alloys and semimetals, every crystal of over 24 atoms, and those with Pr, Nd or a noble gas. Eleven electron barriers with those metals, seven of them Cr's, were then 0.77 eV off, or 0.43 without Cr on BN, which was 2.2 eV too low. Three more were stopped unfinished.", "properties": {"electron barrier": {"bar": "missed, with an error in a change of substrate of 0.63 eV, against a bar of 0.40 and 1.31 for predicting no change", "least_change_taken_as_resolved": "0.65 eV"}, "hole barrier": {"bar": "missed, with an error in a change of substrate of 0.80 eV, against a bar of 0.40 and 1.71 for predicting no change", "least_change_taken_as_resolved": "0.8 eV"}}, "failed": {"a barrier's change between two metals on one substrate": "an error of 0.44 eV, against a bar of 0.40 and 0.38 for predicting no change", "work of separation": "an error in a change of 1.04 J/m², against a bar of 0.45 and 0.54 for predicting no change"}}, "known_limit": "Against measurements of liquid metals on crystals with a gap, this method's works of separation did worse than predicting no change. They are those of ideal, clean faces, and can be many times the measured ones, above all on diamond, SiC and nitrides.", "warnings": ["r²SCAN often makes a magnetic metal's moments too large, as it may FePd's.", "Nothing tests how far the two crystals would react in time, or whether this interface could be grown. Other faces, endings or oxygen contents can give very different values."], "caution": "Some of these results are doubtful; see the notes after them.", "substrate": {"formula": "Ag4SiO4", "space_group": "P4_2/n", "lattice_lengths_A": [7.396, 7.396, 4.676], "face": "(110)", "cells_in_the_ending": 1, "outer_planes_before_relaxing": "Ag₂, Ag₂O₂ at 1.1 Å, O₂ at 1.7 Å, Si₂ at 2.3 Å", "on_the_relaxed_bare_face": "each element's outermost atom lies at a depth of 0.0 Å for Ag, 0.4 Å for O and 1.7 Å for Si", "hse06_gap_eV": 1.8, "r2scan_rvv10_gap_without_spin_orbit_coupling_eV": 0.93, "spin_orbit_coupling_included": true, "bare_ionisation_energy_eV": 5.4, "bare_electron_affinity_eV": 3.6}, "film": {"formula": "FePd", "space_group": "P4/mmm", "lattice_lengths_A": [2.7, 2.7, 3.721], "face": "(101)", "cells_in_the_ending": 1, "outer_planes_before_relaxing": "FePd, FePd at 2.2 Å", "on_the_relaxed_bare_face": "each element's outermost atom lies at a depth of 0.0 Å for Pd and 0.1 Å for Fe", "note": "The lattice lengths are the unstrained crystal's, and the bare levels the strained film's.", "bare_work_function_eV": 4.74}, "fit": "4 cells of FePd(101) on 1 of Ag₄SiO₄(110), with [10-1] along [001], in 48.9 Å² and 138 atoms; the film is strained by +1.7% and −3.1% in the plane and +0.8% along its normal", "values": {"electron_barrier_eV": 0.39, "hole_barrier_eV": 1.41, "work_of_separation_J_per_m2": 2.22, "shortest_distance_across_A": 2.05, "interface_dipole_eV": 0.75}, "standard_errors": {}, "definitions": {"electron_barrier_eV": "The substrate's conduction edge less the Fermi level.", "hole_barrier_eV": "The Fermi level less the substrate's valence edge.", "work_of_separation_J_per_m2": "The energy to part the interface into two relaxed slabs, with the film still strained.", "shortest_distance_across_A": "The shortest distance between an atom of the substrate and one of the film.", "interface_dipole_eV": "How far joining raises the film's levels against the substrate's, from where a common vacuum level puts them."}, "search": ["the learned potential PET-MAD, with D3's dispersion, relaxed 32 placings, and has a work of separation of 2.68 J/m² for this one", "Ag₄SiO₄ ends, before relaxing and in one cell of its face, in Ag₂, Ag₂O₂ at 1.1 Å, O₂ at 1.7 Å, Si₂ at 2.3 Å", "FePd ends, before relaxing and in one cell of its face, in FePd, FePd at 2.2 Å", "FePd's (101) is (111) on the fcc-like axes that are often used for it", "the potential has no spin, and was given Cr in place of Fe", "in the search, magnetic FePd kept its bulk's structure throughout"], "other_endings": [], "bonding": "shortest distance across 2.05 Å (Fe–O, the film's atom first); contacts within 1.17 times their covalent radii and 0.7 Å of both atoms' shortest: Fe–O 8.2 per nm² at 2.05–2.13 Å, Pd–O 4.1 per nm² at 2.21–2.31 Å, Fe–Ag 8.2 per nm² at 2.57–2.60 Å, Pd–Ag 12.3 per nm² at 2.69–2.86 Å", "magnetism": ["bulk FePd is ferromagnetic, with 3.2 µB on Fe and 3.5 µB for each formula unit, which came lowest from 6 collinear starts in VASP's r²SCAN before it was relaxed, by 87 meV for each magnetic atom; longer and non-collinear orders weren't tried, and the real crystal's may differ", "in our DFT code's spheres, which differ from VASP's, its magnetic atoms nearest the interface have 3.2 µB on Fe, against 3.3 µB on Fe at the bare face; inside the slab they have 3.2 µB on Fe", "with spins started as in the bulk, the joined cell has 83.9 µB, and its parts 83.4"], "moments_of_the_structures_atoms_bohr_magnetons": [-0.0, 0.0, 0.0, 0.0, 0.0, 0.0, 0.0, 0.0, 0.0, -0.0, 0.0, 0.0, 0.0, 0.0, 0.0, 0.0, 0.0, 0.0, 0.0, -0.0, -0.0, -0.0, -0.0, 0.0, -0.0, -0.0, -0.0, -0.0, -0.0, -0.0, -0.0, -0.0, -0.0, -0.0, -0.0, -0.0, -0.0, -0.0, -0.0, -0.0, -0.0, -0.0, -0.0, -0.0, -0.0, -0.0, -0.0, -0.0, -0.0, -0.0, -0.0, -0.0, -0.0, -0.0, -0.0, -0.0, -0.0, -0.0, -0.0, -0.0, -0.0, -0.0, -0.0, -0.0, -0.0, -0.0, -0.0, -0.0, -0.0, -0.0, -0.0, -0.0, 0.0, -0.0, 0.0, 0.01, -0.0, -0.0, -0.0, -0.0, 0.0, 0.0, -0.01, -0.0, 0.03, 0.03, 0.11, 0.12, 0.02, 0.02, 3.33, 0.32, 3.24, 0.39, 3.21, 0.36, 3.18, 0.38, 3.23, 0.38, 3.15, 0.35, 3.33, 0.32, 3.24, 0.38, 3.21, 0.37, 3.18, 0.37, 3.22, 0.36, 3.17, 0.37, 3.33, 0.32, 3.24, 0.38, 3.21, 0.36, 3.18, 0.39, 3.24, 0.37, 3.17, 0.36, 3.33, 0.32, 3.24, 0.38, 3.21, 0.37, 3.18, 0.37, 3.25, 0.36, 3.2, 0.37], "structure": {"cell_A": [[4.676, 0.0, 0.0], [0.0, 10.46, 0.0], [0.0, 0.0, 50.4]], "symbols": "Ag Ag O O Ag Ag O O Si Si O O Ag Ag O O Ag Ag Ag Ag O O Ag Ag O O Si Si O O Ag Ag O O Ag Ag Ag Ag O O Ag Ag O O Si Si O O Ag Ag O O Ag Ag Ag Ag O O Ag Ag O O Si Si O O Ag Ag O O Ag Ag Ag Ag O O Ag Ag O O Si Si O O Ag Ag O O Ag Ag Fe Pd Fe Pd Fe Pd Fe Pd Fe Pd Fe Pd Fe Pd Fe Pd Fe Pd Fe Pd Fe Pd Fe Pd Fe Pd Fe Pd Fe Pd Fe Pd Fe Pd Fe Pd Fe Pd Fe Pd Fe Pd Fe Pd Fe Pd Fe Pd", "substrate_atoms": 90, "positions_from_the_learned_potential_A": [[0.22, 3.99, 6.76], [2.11, 9.22, 6.78], [0.81, 0.5, 7.21], [1.52, 5.73, 7.21], [2.04, 2.11, 7.6], [0.29, 7.34, 7.61], [3.14, 3.82, 8.02], [3.87, 9.05, 8.02], [0.03, 10.37, 8.51], [2.31, 5.14, 8.51], [3.75, 1.11, 9.08], [3.26, 6.34, 9.08], [0.15, 2.89, 9.72], [2.18, 8.11, 9.73], [1.36, 4.66, 9.77], [0.98, 9.89, 9.77], [2.57, 1.06, 10.82], [4.45, 6.29, 10.82], [4.48, 9.32, 11.5], [2.53, 4.1, 11.5], [0.93, 5.77, 12.53], [1.41, 0.54, 12.53], [2.14, 7.5, 12.63], [0.2, 2.27, 12.63], [3.26, 9.22, 13.23], [3.75, 3.99, 13.23], [0.0, 5.23, 13.77], [2.34, 0.0, 13.77], [3.75, 6.47, 14.31], [3.26, 1.24, 14.31], [0.2, 8.19, 14.9], [2.14, 2.96, 14.9], [1.41, 9.92, 15.01], [0.93, 4.69, 15.01], [2.53, 6.36, 16.04], [4.48, 1.13, 16.04], [4.48, 4.1, 16.73], [2.53, 9.32, 16.73], [0.93, 0.54, 17.76], [1.41, 5.77, 17.76], [2.14, 2.27, 17.86], [0.2, 7.5, 17.86], [3.26, 3.99, 18.46], [3.75, 9.22, 18.46], [0.0, 0.0, 19.0], [2.34, 5.23, 19.0], [3.75, 1.24, 19.54], [3.26, 6.47, 19.54], [0.2, 2.96, 20.13], [2.14, 8.19, 20.13], [1.41, 4.69, 20.24], [0.93, 9.92, 20.24], [2.53, 1.13, 21.27], [4.48, 6.36, 21.27], [4.48, 9.32, 21.96], [2.53, 4.1, 21.96], [0.93, 5.77, 22.99], [1.41, 0.54, 22.99], [2.14, 7.5, 23.09], [0.2, 2.27, 23.09], [3.26, 9.22, 23.69], [3.75, 3.99, 23.69], [0.0, 5.23, 24.23], [2.34, 0.0, 24.23], [3.75, 6.47, 24.77], [3.26, 1.24, 24.77], [0.2, 8.19, 25.36], [2.14, 2.96, 25.36], [1.41, 9.92, 25.47], [0.93, 4.69, 25.47], [2.66, 6.06, 26.6], [4.35, 0.84, 26.6], [4.26, 3.67, 27.17], [2.75, 8.91, 27.16], [1.86, 10.01, 28.98], [0.46, 4.77, 28.99], [1.91, 1.79, 27.79], [0.42, 7.02, 27.79], [2.78, 3.45, 29.1], [4.22, 8.68, 29.09], [0.34, 10.03, 29.48], [1.99, 4.8, 29.48], [4.36, 0.93, 28.87], [2.64, 6.16, 28.87], [0.17, 2.78, 30.34], [2.16, 8.0, 30.33], [1.81, 4.93, 31.23], [0.52, 10.15, 31.22], [2.59, 1.25, 30.41], [4.42, 6.48, 30.41], [2.47, 8.93, 43.64], [0.13, 10.23, 43.64], [4.08, 8.93, 41.43], [1.75, 10.23, 41.43], [1.02, 8.93, 39.23], [3.36, 10.23, 39.23], [2.63, 8.93, 37.03], [0.29, 10.23, 37.03], [4.25, 8.93, 34.83], [1.91, 10.23, 34.83], [1.18, 8.93, 32.62], [3.52, 10.23, 32.62], [2.47, 1.08, 43.64], [0.13, 2.39, 43.64], [4.08, 1.08, 41.43], [1.75, 2.39, 41.43], [1.02, 1.08, 39.23], [3.36, 2.39, 39.23], [2.63, 1.08, 37.03], [0.29, 2.39, 37.03], [4.25, 1.08, 34.83], [1.91, 2.39, 34.83], [1.18, 1.08, 32.62], [3.52, 2.39, 32.62], [2.47, 3.7, 43.64], [0.13, 5.0, 43.64], [4.08, 3.7, 41.43], [1.75, 5.0, 41.43], [1.02, 3.7, 39.23], [3.36, 5.0, 39.23], [2.63, 3.7, 37.03], [0.29, 5.0, 37.03], [4.25, 3.7, 34.83], [1.91, 5.0, 34.83], [1.18, 3.7, 32.62], [3.52, 5.0, 32.62], [2.47, 6.31, 43.64], [0.13, 7.62, 43.64], [4.08, 6.31, 41.43], [1.75, 7.62, 41.43], [1.02, 6.31, 39.23], [3.36, 7.62, 39.23], [2.63, 6.31, 37.03], [0.29, 7.62, 37.03], [4.25, 6.31, 34.83], [1.91, 7.62, 34.83], [1.18, 6.31, 32.62], [3.52, 7.62, 32.62]], "relaxed_positions_A": [[0.22, 3.99, 6.76], [2.11, 9.22, 6.78], [0.81, 0.5, 7.21], [1.52, 5.73, 7.21], [2.04, 2.11, 7.6], [0.29, 7.34, 7.61], [3.14, 3.82, 8.02], [3.87, 9.05, 8.02], [0.03, 10.37, 8.51], [2.31, 5.14, 8.51], [3.75, 1.11, 9.08], [3.26, 6.34, 9.08], [0.15, 2.89, 9.72], [2.18, 8.11, 9.73], [1.36, 4.66, 9.77], [0.98, 9.89, 9.77], [2.57, 1.06, 10.82], [4.45, 6.29, 10.82], [4.48, 9.32, 11.5], [2.53, 4.1, 11.5], [0.93, 5.77, 12.53], [1.41, 0.54, 12.53], [2.14, 7.5, 12.63], [0.2, 2.27, 12.63], [3.26, 9.22, 13.23], [3.75, 3.99, 13.23], [0.0, 5.23, 13.77], [2.34, 0.0, 13.77], [3.75, 6.47, 14.31], [3.26, 1.24, 14.31], [0.2, 8.19, 14.9], [2.14, 2.96, 14.9], [1.41, 9.92, 15.01], [0.93, 4.69, 15.01], [2.53, 6.36, 16.04], [4.48, 1.13, 16.04], [4.48, 4.1, 16.73], [2.53, 9.32, 16.73], [0.93, 0.54, 17.76], [1.41, 5.77, 17.76], [2.14, 2.27, 17.86], [0.2, 7.5, 17.86], [3.26, 3.99, 18.46], [3.75, 9.22, 18.46], [0.0, 0.0, 19.0], [2.34, 5.23, 19.0], [3.75, 1.24, 19.54], [3.26, 6.47, 19.54], [0.2, 2.96, 20.13], [2.14, 8.19, 20.13], [1.41, 4.69, 20.24], [0.93, 9.92, 20.24], [2.53, 1.13, 21.27], [4.48, 6.36, 21.27], [4.48, 9.32, 21.96], [2.53, 4.1, 21.96], [0.93, 5.77, 22.99], [1.41, 0.54, 22.99], [2.14, 7.5, 23.09], [0.2, 2.27, 23.09], [3.26, 9.22, 23.69], [3.75, 3.99, 23.69], [0.0, 5.23, 24.23], [2.34, 0.0, 24.23], [3.75, 6.47, 24.77], [3.26, 1.24, 24.77], [0.2, 8.19, 25.36], [2.14, 2.96, 25.36], [1.41, 9.92, 25.47], [0.93, 4.69, 25.47], [2.65, 6.14, 26.61], [4.38, 0.89, 26.62], [4.36, 3.79, 27.17], [2.66, 9.03, 27.19], [1.8, 10.15, 29.06], [0.54, 4.93, 29.03], [1.95, 1.81, 27.82], [0.41, 7.08, 27.83], [2.84, 3.59, 28.91], [4.17, 8.82, 28.96], [0.24, 10.16, 29.48], [2.1, 4.93, 29.45], [4.28, 1.09, 28.89], [2.73, 6.32, 28.86], [0.01, 3.02, 30.36], [2.32, 8.24, 30.39], [2.1, 4.95, 31.14], [0.28, 10.19, 31.18], [2.47, 1.46, 30.5], [4.53, 6.66, 30.48], [2.48, 8.94, 43.64], [0.14, 10.24, 43.64], [4.09, 8.94, 41.44], [1.75, 10.24, 41.44], [1.03, 8.94, 39.23], [3.37, 10.24, 39.23], [2.55, 8.94, 37.04], [0.24, 10.24, 37.05], [4.08, 8.95, 34.92], [1.73, 10.24, 34.79], [1.06, 8.88, 32.57], [3.29, 10.23, 32.65], [2.48, 1.09, 43.64], [0.14, 2.4, 43.64], [4.09, 1.09, 41.44], [1.75, 2.4, 41.44], [1.03, 1.09, 39.23], [3.37, 2.4, 39.23], [2.55, 1.09, 37.03], [0.23, 2.39, 37.05], [4.08, 1.07, 34.91], [1.75, 2.39, 34.82], [1.02, 1.13, 32.61], [3.54, 2.41, 32.8], [2.48, 3.71, 43.64], [0.14, 5.01, 43.64], [4.09, 3.71, 41.44], [1.75, 5.01, 41.44], [1.03, 3.71, 39.23], [3.37, 5.01, 39.23], [2.55, 3.7, 37.05], [0.25, 5.01, 37.04], [4.14, 3.71, 34.93], [1.83, 5.01, 34.78], [1.31, 3.67, 32.52], [3.8, 5.0, 32.7], [2.48, 6.32, 43.64], [0.14, 7.63, 43.64], [4.09, 6.32, 41.44], [1.75, 7.63, 41.44], [1.03, 6.32, 39.23], [3.37, 7.63, 39.23], [2.55, 6.32, 37.04], [0.23, 7.63, 37.05], [4.14, 6.3, 34.92], [1.76, 7.63, 34.82], [1.34, 6.34, 32.56], [3.55, 7.62, 32.8]], "largest_force_eV_per_A": 0.07}, "notes_on_the_results": {"warnings": ["The joined cell has rearranged, moving an atom of O in Ag₄SiO₄ by 1.5 Å, and another search could end elsewhere.", "The calculated cell of Ag₄SiO₄ differs in shape from its measured one by over 5%, so the fit and the strains may not be the real crystal's."]}, "run_times": ["structure search with the learned potential PET-MAD and D3 (138 atoms): 433 s on 16 vCPUs (AMD EPYC).", "r²SCAN+rVV10 potentials and edges of a bulk crystal in our DFT code (18 atoms): 8 s on 16 vCPUs (AMD EPYC).", "HSE06 band edges of a bulk crystal in our DFT code (18 atoms): 10 s on 16 vCPUs (AMD EPYC).", "r²SCAN+rVV10 relaxation of a slab in our DFT code, 3 runs (48 to 138 atoms): 95 to 2,622 s each on 16 vCPUs (AMD EPYC).", "r²SCAN+rVV10 single point of a slab in our DFT code (138 atoms): 542 s on 60 vCPUs (AMD EPYC).", "r²SCAN+rVV10 single point of a slab in our DFT code, 2 runs (48 to 90 atoms): 59 to 148 s each on 16 vCPUs (AMD EPYC)."]}